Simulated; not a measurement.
{"formula": "FePt12Cu3", "space_group": "P4/mmm", "property": "magnetocrystalline anisotropy and orbital moments", "method": {"name": "r²SCAN with spin–orbit coupling, in the projected form, by second variation, summed by tetrahedra", "program": "dft", "known_error": "On 20 ferromagnetic metals in our tests, given their measured structures and orders, it had the measured easy direction for 16 and the anisotropy constant within a factor of two for 10, but another order can reverse its sign. r²SCAN has no unique form for spins that can tilt. On 60 random magnets with small cells, in the DFT code but with smearing, older PAW data and coarser k-meshes, the spin–orbit part in its multicollinear form, which we trust less, differed from the projected form's by a median of 21%, and had the other sign for 6. In the projected form, second variation came within 10% of self-consistent runs for 56 of the 58 of those that had both."}, "notes": ["With so heavy an element, second variation can be a third off a self-consistent result.", "The anisotropy is for 0 K, and includes the dipolar energy. We haven't tested the orbital moments against measurements.", "An element's sites are numbered as they come in the structure.", "The remaining notes are on the crystal's structure and ground state.", "r²SCAN puts the magnetic metals Cr, Fe and Co too low in energy beside many of their compounds, so one that has been made can seem unstable, most of all where that element is among its competing phases.", "r²SCAN can give a metal moments that are too large, or that the real one lacks, and can choose the wrong order."], "caution": "Some of these results are doubtful; see the notes after them.", "values": {"anisotropy_constant_MJ_per_m3": -0.22, "anisotropy_energy_meV_per_magnetic_atom": -0.31, "easy_plane_at_right_angles_to": "c", "direction_is_clear_of_the_k_point_error": false, "spin_magnetisation_T": 0.25, "orbital_moments_μB": {"spins along c": {"Fe": 0.06, "Pt1": 0.063, "Pt2": 0.014, "Pt3": 0.026, "Pt4": 0.044, "Pt5": 0.005, "Cu1": 0.003}, "spins along a": {"Fe": 0.054, "Pt1": 0.047, "Pt2": 0.012, "Pt3": 0.031, "Pt4": 0.054, "Pt5": 0.002, "Cu1": 0.003}}}, "structure": {"cell": {"a": 3.873, "c": 15.444}, "sites": [["Fe", "1a", 0, 0, 0], ["Pt", "1c", 0.5, 0.5, 0], ["Pt", "1d", 0.5, 0.5, 0.5], ["Pt", "2h", 0.5, 0.5, 0.2503], ["Pt", "4i", 0, 0.5, 0.1245], ["Pt", "4i", 0, 0.5, 0.3753], ["Cu", "1b", 0, 0, 0.5], ["Cu", "2g", 0, 0, 0.251]], "relaxed_in": "r²SCAN", "starting_structure": "a calculated one from the Alexandria database"}, "ground_state": {"method": "r²SCAN", "program": "dft", "energy_above_hull_meV_per_atom": 5, "magnetic_order": "ferromagnetic", "kind_of_order_is_decided_in_this_method": false}, "notes_on_the_results": {"notes": ["Spin–orbit coupling is added to the collinear state by second variation. In r²SCAN the spin moments within atomic spheres are Fe 3.56, Pt1 0.31, Pt3 0.11, Pt4 0.25 μB. The magnetic atoms are taken to be those of Fe.", "The spins come out lying in the plane at right angles to c. Along c they cost 0.311 meV per magnetic atom more, so K = −0.215 MJ/m³, to within about 0.122 from the k-points and how they are summed. K is too near its error, so which direction is easier isn't settled.", "In meV per magnetic atom, the energy along a less that along c is made of −0.359 from spin–orbit coupling in second variation with smearing, +0.125 from removing the smearing and −0.078 from the dipolar fields between the atoms (without a sample's shape). Half the change in each element's spin–orbit energy is Fe +0.028, Pt −0.362, Cu +0.068. That splits what two elements cause together equally between them, and would add up to the first part if second order were exact.", "Orbital moments are means over a site's atoms, projected on orthogonalised (Löwdin) atomic orbitals, in second variation, and positive where parallel to the atom's spin.", "The anisotropy field 2|K|/M would be 2.14 T, but no field, magnetic hardness or energy product is given as a value, since K's sign isn't settled.", "The dipolar part is summed over the spin density of the run without spin–orbit coupling. It leaves out each atom's field on itself, taking an atom to be all the points that lie nearest to it.", "In its projected form, r²SCAN sees the spin density only along the direction that is being tested, so a tilt of the spins away from that direction has no exchange field.", "The finest k-mesh has 5,400 points. The directions' energies are summed on it by tetrahedra, which have no smearing but converge more slowly with the k-mesh. The density, the spin and orbital moments and the elements' shares have a Gaussian smearing of 0.1 eV. The PAW data and the cutoff, of 627 eV, are the defaults of the DFT code.", "The remaining notes are on the crystal's structure and ground state.", "The magnetic order is undecided, since the lowest states are too close to rank with confidence."]}, "run_times": {"this_property": ["r²SCAN single point (16 atoms, 200 k-points, spin-polarised): 31 s on 8 vCPUs (Intel Xeon).", "NumPy and SciPy, dipolar sum over the spin density: 7 s on 8 vCPUs (Intel Xeon).", "r²SCAN single point with force-theorem magnetic anisotropy, continued from the converged state, 2 runs (16 atoms, 200 k-points, spin-polarised): 4.9 min (1,600-point k-mesh for the non-self-consistent bands) and 9.4 min (5,400-point k-mesh for the non-self-consistent bands) on 8 vCPUs (Intel Xeon).", "Together these used 2.0 vCPU-hours."]}}